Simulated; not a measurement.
{"material": "amorphous SiO₂/largely crystalline HfO₂ with an oxide layer of 50% Ge and 50% La", "family": "dipole layers between amorphous silica and largely crystalline hafnia", "design": {"dopant": "Ge", "codopant": "La", "share": 50}, "added_cations_1e14_per_cm2": {"Ge": 3.63, "La": 3.63}, "method": "Learned potentials made this structure. NEP89 quenched the two films, and PET-MAD relaxed them, and then, with every mass set to 25 u, melted the middle of the stack at 5000 K, held it at 3200 K for 4.5 ps, cooled it to 1400 K in 9 ps and then to 100 K, and relaxed it. r²SCAN at 500 eV (PAW, Γ point, dipole correction) then relaxed it for up to 12 steps, towards 0.12 eV/Å. Atoms tagged 0 stayed where the potentials put them, and those tagged 2 moved as one body. The undoped stacks' and crystalline oxides' values were calculated beforehand in the DFT code, with the same PAW files. A threshold shift is the vacuum step of a blank, which is the same stack with a layer of HfO₂, less this stack's.", "check_against_measurements": "This method missed its check: for six elements, differences between mean shifts were 0.32 V off, where 0.25 was allowed and predicting no change gives 0.44. That supports a large change's direction, and not its size. The other quantities are unchecked. No measured shift was compared for Ge.", "limits": "There is no silicon channel, gate metal or fixed charge, and the layer was put at the interface by hand. The potentials have no explicit long-range electrostatics. PET-MAD's energies favour large dipoles more than r²SCAN's do, so it probably exaggerates differences between layers. The slab's free faces can set its gap. The melt's height is fixed by an assumed volume for each oxide, which the added thickness mostly repeats.", "note": "This is one small glass. Its step scatters from glass to glass by 0.6 to 1.2 V, depending on the layer, so only the mean of many is a prediction. A state's shares are as the DFT code divides it among the atoms, and another division would give other shares.", "zero_of_the_shifts": "The blank only adds HfO₂ to HfO₂, which should shift nothing, yet its vacuum step lies 0.26 ± 0.05 V from that of the stack with no layer, for an unknown cause. So the zero of these shifts is unsure by about that much, and those from the blank were mostly more negative than the measured ones.", "threshold_shift_of_all_cells_V": {"mean": -0.325, "standard_error": 0.071, "cells": 128, "mean_from_the_stack_with_no_layer": -0.06}, "r2SCAN": {"vacuum_step_hafnia_less_silica_eV": -1.7, "slab_gap_eV": 4.248, "highest_filled_state_shares": {"O": 0.95, "Si": 0.01, "Hf": 0.04, "La": 0.0, "Ge": 0.0}, "lowest_empty_state_shares": {"O": 0.5, "Si": 0.04, "Hf": 0.25, "La": 0.04, "Ge": 0.18}, "threshold_shift_V": -0.685, "largest_force_left_eV_per_angstrom": 0.077, "dopants": {"Ge": {"effective_coordination_number": 4.12, "oxygen_bond_angstrom": 1.781, "share_of_its_oxygens_on_Si": 0.35, "share_of_its_oxygens_on_Hf": 0.59}, "La": {"effective_coordination_number": 6.09, "oxygen_bond_angstrom": 2.438, "share_of_its_oxygens_on_Si": 0.14, "share_of_its_oxygens_on_Hf": 0.86}}, "Si_O_Si_bridges": 41, "oxygens_on_one_Si": 14, "O_O_bonds": 0}, "structure_from_the_learned_potentials": {"cell_angstrom": [10.5, 10.5, 29.0], "elements": "O Si Si Si O O O Si O O O Si Si O Si O Si Si Si O Si O O Si O O O Si Si O O O O O Si O O Si O O Si O O O O Si O O Si O O O O Si O Si O O O Si Si O O Si O O O O O O O O Hf O O Hf O O O O Hf O O Hf Hf O Hf O O O Hf O Hf O O O O O Hf O Hf O O O Hf O O Hf O O Hf Hf O O Hf O O O O Hf Hf O O O O Hf O Hf O O Hf O O O Hf O O O Hf O Hf O O Hf O La O Ge O La O O O La O O O O Ge O La O O Ge Ge O", "tags": "1110001111100100011011100101100111000101100000110010101100000111001000012121221112122112221111122121211122121111212222112211112222121122222211211111111111111111111111", "positions_angstrom": [[4.76, 2.653, 12.23], [5.656, 3.074, 10.935], [6.434, 7.366, 9.128], [1.159, 3.825, 5.888], [6.919, 7.622, 5.904], [6.469, 1.469, 6.125], [0.156, 4.476, 9.924], [10.115, 3.325, 10.902], [2.554, 0.748, 12.774], [0.891, 2.329, 11.164], [9.436, 0.509, 10.113], [8.874, 3.632, 6.214], [10.361, 4.846, 8.389], [6.472, 1.826, 17.373], [3.841, 4.795, 5.692], [1.033, 4.197, 7.475], [7.846, 0.888, 6.803], [8.112, 1.456, 9.765], [4.147, 9.298, 9.935], [4.77, 3.497, 5.293], [6.986, 5.791, 11.87], [1.24, 10.367, 10.724], [9.341, 3.127, 17.654], [8.081, 8.376, 6.788], [1.217, 0.791, 8.125], [8.299, 5.892, 12.945], [1.856, 8.238, 7.306], [5.682, 1.907, 18.806], [0.332, 0.004, 9.357], [8.982, 2.022, 6.507], [10.392, 9.069, 8.757], [6.627, 4.271, 11.437], [3.876, 8.844, 12.91], [5.964, 6.406, 12.981], [2.26, 1.358, 7.022], [3.602, 4.779, 7.291], [3.718, 9.927, 8.515], [1.138, 0.942, 11.958], [2.317, 4.683, 5.1], [8.886, 2.857, 9.912], [2.794, 5.351, 13.475], [7.567, 8.204, 8.347], [1.594, 2.268, 5.873], [10.159, 4.002, 5.262], [4.715, 6.122, 5.37], [6.066, 3.047, 6.176], [4.504, 3.607, 9.848], [6.648, 1.816, 10.465], [0.318, 7.854, 7.781], [0.245, 6.421, 8.555], [3.053, 8.221, 10.509], [8.157, 9.908, 6.246], [10.414, 6.962, 14.927], [4.162, 3.597, 8.233], [9.562, 3.714, 12.331], [2.971, 7.749, 12.051], [7.372, 3.883, 5.652], [3.384, 2.216, 7.834], [7.768, 0.681, 8.388], [3.17, 9.232, 7.139], [5.41, 7.195, 6.38], [6.302, 2.598, 14.784], [7.054, 6.529, 10.39], [3.956, 10.437, 12.544], [5.585, 6.609, 7.895], [2.811, 0.039, 6.246], [4.362, 0.017, 10.984], [9.612, 7.793, 6.66], [8.996, 4.578, 7.536], [4.389, 8.449, 6.448], [5.712, 3.369, 7.748], [5.512, 8.482, 9.824], [4.119, 0.034, 23.472], [3.944, 5.572, 19.43], [5.592, 0.035, 22.087], [2.946, 10.437, 19.773], [2.827, 8.792, 23.844], [8.112, 7.034, 21.892], [9.194, 2.934, 14.809], [1.553, 9.13, 15.368], [9.97, 4.801, 13.948], [8.115, 3.534, 21.894], [4.017, 8.63, 19.195], [4.119, 3.535, 23.474], [6.703, 5.288, 22.378], [3.693, 4.713, 16.877], [2.556, 7.075, 19.64], [5.586, 7.036, 22.085], [0.02, 1.784, 23.895], [0.02, 8.786, 23.897], [7.069, 6.41, 14.667], [1.704, 8.884, 20.266], [0.302, 1.784, 18.347], [6.007, 7.069, 18.166], [4.405, 9.478, 16.615], [2.866, 0.036, 21.886], [5.267, 8.784, 23.9], [6.136, 5.123, 15.931], [9.371, 3.534, 23.475], [7.144, 4.232, 18.059], [1.453, 5.289, 22.373], [1.924, 1.786, 20.129], [8.948, 7.502, 18.212], [9.296, 5.328, 19.673], [1.456, 1.787, 22.371], [0.335, 7.038, 22.082], [6.995, 8.635, 20.286], [6.706, 1.785, 22.38], [4.744, 0.648, 19.183], [9.613, 2.004, 19.922], [2.453, 3.504, 16.072], [7.77, 6.861, 19.704], [5.591, 3.536, 22.088], [1.708, 3.374, 18.055], [1.456, 8.787, 22.37], [0.34, 0.037, 22.081], [0.018, 5.286, 23.897], [5.265, 5.286, 23.9], [6.807, 9.65, 17.736], [2.85, 3.778, 19.743], [9.369, 7.036, 23.474], [8.117, 0.029, 21.894], [1.555, 7.049, 18.004], [9.93, 0.044, 17.979], [6.769, 5.203, 20.278], [2.731, 0.055, 16.12], [2.864, 3.537, 21.89], [9.374, 0.033, 23.474], [8.078, 5.288, 23.848], [8.08, 1.787, 23.849], [7.589, 3.526, 16.202], [2.824, 5.291, 23.844], [3.654, 1.826, 15.458], [0.993, 1.526, 15.864], [6.705, 8.786, 22.378], [2.86, 7.045, 21.888], [0.339, 3.538, 22.082], [2.828, 1.788, 23.843], [4.116, 7.037, 23.473], [5.268, 1.785, 23.9], [5.306, 5.138, 17.936], [2.146, 0.365, 17.94], [8.078, 8.785, 23.85], [8.318, 3.633, 19.691], [0.041, 0.819, 13.167], [10.46, 5.526, 17.601], [3.415, 6.188, 12.208], [4.733, 2.477, 13.99], [7.366, 8.236, 15.271], [6.486, 0.057, 15.536], [4.947, 0.563, 13.675], [3.518, 3.992, 14.136], [2.779, 6.484, 14.698], [8.25, 10.439, 19.531], [1.488, 7.962, 12.716], [8.599, 5.241, 15.552], [1.586, 5.268, 20.24], [6.82, 1.977, 20.024], [10.064, 1.413, 14.759], [8.85, 0.282, 15.311], [9.523, 8.769, 16.414], [4.705, 3.215, 18.902], [1.279, 5.007, 13.092], [5.356, 8.739, 18.048], [1.448, 7.616, 14.446], [0.827, 4.424, 15.589]]}, "structure_after_r2SCAN": {"cell_angstrom": [10.5, 10.5, 29.0], "elements": "O Si Si Si O O O Si O O O Si Si O Si O Si Si Si O Si O O Si O O O Si Si O O O O O Si O O Si O O Si O O O O Si O O Si O O O O Si O Si O O O Si Si O O Si O O O O O O O O Hf O O Hf O O O O Hf O O Hf Hf O Hf O O O Hf O Hf O O O O O Hf O Hf O O O Hf O O Hf O O Hf Hf O O Hf O O O O Hf Hf O O O O Hf O Hf O O Hf O O O Hf O O O Hf O Hf O O Hf O La O Ge O La O O O La O O O O Ge O La O O Ge Ge O", "tags": "1110001111100100011011100101100111000101100000110010101100000111001000012121221112122112221111122121211122121111212222112211112222121122222211211111111111111111111111", "positions_angstrom": [[4.591, 2.516, 12.111], [5.567, 3.003, 10.911], [6.417, 7.372, 9.102], [1.159, 3.825, 5.888], [6.919, 7.622, 5.904], [6.469, 1.469, 6.125], [0.13, 4.487, 9.927], [10.046, 3.306, 10.831], [2.33, 0.65, 12.802], [0.831, 2.331, 11.14], [9.424, 0.515, 10.112], [8.874, 3.632, 6.214], [10.361, 4.846, 8.389], [6.077, 1.724, 17.131], [3.841, 4.795, 5.692], [1.033, 4.197, 7.475], [7.846, 0.888, 6.803], [8.091, 1.453, 9.752], [4.112, 9.241, 9.905], [4.77, 3.497, 5.293], [6.815, 5.762, 11.764], [1.22, 10.354, 10.673], [8.928, 3.082, 17.419], [8.081, 8.376, 6.788], [1.217, 0.791, 8.125], [8.086, 5.857, 12.84], [1.856, 8.238, 7.306], [5.212, 1.82, 18.508], [0.312, 0.01, 9.321], [8.982, 2.022, 6.507], [10.392, 9.069, 8.757], [6.473, 4.219, 11.452], [3.601, 8.715, 12.806], [5.765, 6.466, 12.785], [2.26, 1.358, 7.022], [3.602, 4.779, 7.291], [3.718, 9.927, 8.515], [0.978, 0.907, 11.89], [2.317, 4.683, 5.1], [8.874, 2.851, 9.763], [2.504, 5.267, 13.252], [7.567, 8.204, 8.347], [1.594, 2.268, 5.873], [10.159, 4.002, 5.262], [4.715, 6.122, 5.37], [6.066, 3.047, 6.176], [4.456, 3.598, 9.833], [6.635, 1.79, 10.474], [0.318, 7.854, 7.781], [0.245, 6.421, 8.555], [2.998, 8.128, 10.336], [8.157, 9.908, 6.246], [10.106, 6.902, 14.611], [4.162, 3.597, 8.233], [9.328, 3.604, 12.204], [2.765, 7.635, 11.853], [7.372, 3.883, 5.652], [3.384, 2.216, 7.834], [7.768, 0.681, 8.388], [3.17, 9.232, 7.139], [5.41, 7.195, 6.38], [6.004, 2.548, 14.59], [7.004, 6.445, 10.294], [3.712, 10.31, 12.497], [5.585, 6.609, 7.895], [2.811, 0.039, 6.246], [4.212, -0.055, 10.981], [9.612, 7.793, 6.66], [8.996, 4.578, 7.536], [4.389, 8.449, 6.448], [5.712, 3.369, 7.748], [5.515, 8.482, 9.842], [3.541, -0.018, 23.116], [3.437, 5.518, 19.125], [5.014, -0.016, 21.731], [2.455, 10.364, 19.435], [2.249, 8.74, 23.488], [7.534, 6.982, 21.537], [8.848, 2.878, 14.614], [1.223, 9.068, 15.042], [9.684, 4.772, 13.775], [7.537, 3.483, 21.538], [3.519, 8.556, 18.892], [3.541, 3.483, 23.119], [6.126, 5.236, 22.022], [3.317, 4.657, 16.607], [2.044, 7.034, 19.29], [5.009, 6.984, 21.729], [-0.558, 1.733, 23.539], [-0.558, 8.734, 23.541], [6.792, 6.394, 14.521], [1.174, 8.827, 19.912], [-0.116, 1.727, 18.096], [5.536, 7.02, 17.843], [3.995, 9.382, 16.309], [2.288, -0.016, 21.53], [4.689, 8.732, 23.544], [5.793, 5.09, 15.686], [8.793, 3.483, 23.119], [6.691, 4.12, 17.794], [0.875, 5.238, 22.017], [1.401, 1.714, 19.784], [8.522, 7.498, 18.0], [8.753, 5.257, 19.428], [0.879, 1.735, 22.016], [-0.243, 6.986, 21.726], [6.438, 8.579, 19.954], [6.129, 1.733, 22.024], [4.261, 0.564, 18.859], [9.139, 1.924, 19.643], [2.083, 3.439, 15.825], [7.253, 6.818, 19.377], [5.013, 3.484, 21.732], [1.282, 3.329, 17.761], [0.878, 8.736, 22.014], [-0.238, -0.015, 21.725], [-0.56, 5.235, 23.542], [4.687, 5.234, 23.545], [6.332, 9.593, 17.511], [2.389, 3.748, 19.426], [8.791, 6.984, 23.118], [7.539, -0.023, 21.538], [1.061, 7.06, 17.639], [9.537, -0.005, 17.721], [6.185, 5.176, 19.911], [2.383, 0.005, 15.789], [2.286, 3.486, 21.535], [8.796, -0.019, 23.118], [7.5, 5.236, 23.492], [7.502, 1.736, 23.493], [7.227, 3.489, 15.956], [2.246, 5.239, 23.488], [3.342, 1.794, 15.274], [0.666, 1.505, 15.59], [6.127, 8.734, 22.022], [2.282, 6.993, 21.532], [-0.239, 3.486, 21.726], [2.25, 1.736, 23.487], [3.538, 6.985, 23.117], [4.69, 1.733, 23.544], [4.891, 5.075, 17.702], [1.73, 0.281, 17.596], [7.5, 8.733, 23.495], [7.842, 3.537, 19.4], [-0.233, 0.761, 12.963], [10.026, 5.412, 17.405], [3.192, 6.072, 12.005], [4.425, 2.398, 13.852], [7.149, 8.194, 15.132], [6.254, -0.048, 15.33], [4.68, 0.451, 13.616], [3.2, 3.901, 13.898], [2.476, 6.42, 14.457], [7.796, 10.356, 19.21], [1.243, 7.861, 12.408], [8.295, 5.208, 15.412], [1.051, 5.226, 19.852], [6.318, 1.901, 19.747], [9.727, 1.373, 14.52], [8.59, 0.181, 15.073], [9.344, 8.672, 16.206], [4.234, 3.129, 18.609], [0.985, 4.956, 12.865], [4.876, 8.685, 17.761], [1.147, 7.538, 14.142], [0.486, 4.401, 15.374]]}, "run_times": ["melt and quench of 2 cells with the learned potential PET-MAD, 64 runs (166 atoms): 2,904 to 7,029 s each on 4 vCPUs (AMD EPYC, Intel Xeon).", "r²SCAN relaxation, 128 runs (166 atoms): 100 to 1,535 s each on 16 vCPUs (AMD EPYC, Intel Xeon).", "HSE06 single point, 4 runs (166 atoms): 404 to 807 s each on 16 vCPUs (AMD EPYC, Intel Xeon)."]}